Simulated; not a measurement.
{"formula": "Zn2Ti3O8", "space_group": "P4_332", "property": "elastic stiffness", "method": {"name": "r²SCAN, from the stresses under strains of about 1% with the atoms relaxed, at 0 K", "program": "dft", "known_error": "In our tests of r²SCAN on semiconductors and insulators without moments, the bulk modulus was typically 6% from the measured one (167 crystals), and the shear modulus 4%, mostly too high (57)."}, "notes": ["The constants are the independent ones, in Voigt's notation.", "The first three moduli are a polycrystal's, as Hill's means of Reuss's and Voigt's bounds, and they give the sound speeds and the Debye temperature. The hydrostatic bulk modulus is a single crystal's, in the limit of zero pressure. The minimum conductivity is Cahill's estimate of what vibrations alone would carry in the same solid fully disordered, at high temperature, and isn't the crystal's.", "An elastically stable crystal can still have unstable vibrations.", "The remaining notes are on the crystal's structure and ground state.", "In a wide-gap oxide of Ti, V, Nb, Ta, Mo or W, the gap in r²SCAN is typically 0 to 15% below the measured edge of absorption, by our tests."], "caution": "The crystal's structure or ground state is in some doubt; see the notes after the results.", "values": {"bulk_modulus_GPa": 140, "shear_modulus_GPa": 55.3, "young_modulus_GPa": 147, "poisson_ratio": 0.33, "elastically_stable": true, "elastic_constants_GPa": {"C11": 188, "C12": 116, "C44": 74.0}, "density_g_per_cm3": 4.55, "hydrostatic_bulk_modulus_GPa": 140, "bulk_modulus_bounds_GPa": [140, 140], "shear_modulus_bounds_GPa": [51.9, 58.8], "universal_anisotropy_index": 0.66, "bulk_over_shear_modulus": 2.53, "young_moduli_along_x_y_z_GPa": [99.2, 99.2, 99.2], "linear_compressibilities_along_x_y_z_per_TPa": [2.38, 2.38, 2.38], "longitudinal_sound_speed_km_per_s": 6.86, "transverse_sound_speed_km_per_s": 3.49, "mean_sound_speed_km_per_s": 3.91, "debye_temperature_K": 519, "minimum_lattice_thermal_conductivity_W_per_m_K": 1.5}, "measured": ["Measured: density 4.52 g/cm³ (ordered spinel, X-ray density)."], "structure": {"cell": {"a": 8.376}, "sites": [["Zn", "8c", 0.2566, 0.2566, 0.2566], ["Ti", "12d", 0.125, 0.3628, 0.8872], ["O", "8c", 0.3917, 0.3917, 0.3917], ["O", "24e", 0.1071, 0.1397, 0.3912]], "relaxed_in": "r²SCAN", "starting_structure": "a calculated one from the Open Quantum Materials Database"}, "ground_state": {"method": "r²SCAN", "program": "dft", "energy_above_hull_meV_per_atom": 0, "magnetic_order": "none"}, "notes_on_the_results": {"notes": ["The remaining notes are on the crystal's structure and ground state.", "Learned potentials relaxed some other structures of this formula and put them higher, and DFT didn't calculate them, so one may still be lower."]}, "run_times": {"this_property": ["r²SCAN relaxation in a fixed cell for the elastic constants, 3 runs (52 atoms, 32 k-points): from 29 s (4 steps) to 6.7 min (7 steps) on 16 vCPUs, summing to 11 min."]}}